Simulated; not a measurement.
{"formula": "NH6AsO4", "space_group": "I-42d", "property": "the elastic constants, and the bulk, shear and Young's moduli", "method": {"name": "small strains, starting from the crystal as relaxed in r²SCAN", "program": "VASP 6.6.1", "run_in": "r²SCAN", "as_run": ["VASP strained the relaxed crystal, in r²SCAN."], "in_general": "The cell is strained slightly along each independent direction, its atoms are relaxed, and the elastic constants are read from the stresses, in the ground state's own method and magnetic order. The moduli are Hill's means for a dense polycrystal at 0 K. They say how a perfect crystal gives at first, and nothing of when it yields or breaks. Our DFT code, VASP or ABINIT gives the forces and stresses, and our own scripts fit the constants to them. Outside our DFT code they also relax the atoms, and they correct VASP's stress for its cutoff.", "caveats": ["In the real crystal, the H of each of the shortest hydrogen bonds lies in one of two places at random. Here it lies midway between them."]}, "notes": ["VASP strained the relaxed crystal, in r²SCAN."], "caution": "Some of these results are doubtful; see the notes after them.", "values": {"bulk_modulus_in_GPa": null, "shear_modulus_in_GPa": null, "Young's_modulus_in_GPa": null}, "structure": {"cell": {"a": 7.581, "c": 7.803}, "sites": [["N", "4a", 0, 0, 0], ["H", "8d", 0.3449, 0.25, 0.125], ["H", "16e", 0.0194, 0.6106, 0.3245], ["As", "4b", 0, 0, 0.5], ["O", "16e", 0.0914, 0.6608, 0.8717]], "relaxed_in": "r²SCAN", "starting_structure": "a calculated one from the Materials Project"}, "notes_on_the_results": {"notes": ["Stiffness: a strain of about 1% moves atoms by up to 0.23 Å, and that cell ends about 6 meV per atom below the relaxed crystal. So the crystal is unstable, or only a small barrier keeps it from a lower structure, and there are no reliable elastic constants. Atoms of the site H1 move furthest, one of them roughly along b, under the strain ε₃ = +1%, ε₆ = −1.5% (x along a and y in the plane of a and b).", "A linear fit to the stresses all the same gives, in GPa, C₁₁ = 80.7, C₁₂ = 22.2, C₁₃ = 24.0, C₃₃ = 26.7, C₄₄ = 8.8, C₆₆ = −6.0 (atoms relaxed under strains of about 1%, x along a and y in the plane of a and b). By those the crystal would be mechanically unstable. These numbers may be far off, and don't count as results.", "That fit includes the lower structure's stress, so its numbers aren't this crystal's."]}, "run_times": {"this_calculation": ["The learned potential PET-OMat, finite-difference Hessian to precondition DFT's relaxation, 4 runs (24 atoms): 12 to 14 s each on 4 vCPUs (Intel Xeon), summing to 52 s.", "VASP, r²SCAN relaxation in a fixed cell for the elastic constants, 4 runs (24 atoms, 5×5×5 k-mesh): from 24 min (12 steps) to 42 min (19 steps) on 16 vCPUs, summing to 2.1 h.", "Together these used 33 vCPU-hours."]}}